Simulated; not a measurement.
{"formula": "Cs3Na2NpS6", "space_group": "C2/m", "property": "effective masses", "method": {"name": "r²SCAN+rVV10 without spin–orbit coupling or phonons, as the bare bands' conductivity masses, averaged over each edge's carriers at 300 K", "program": "The DFT code and BoltzTraP2 26.3.1"}, "notes": ["A carrier's mass is the harmonic mean over directions.", "The distance to the next band is the least at one k-point, among the states within 0.1 eV of the edge.", "A density-of-states mass gives the effective density of states at 300 K, and can lie under the conductivity mass where a band isn't parabolic.", "Values are capped at 50 mₑ. A heavier mass is only rough, and the interpolation's noise can make it far too light.", "In reality an actinide's 5f bands are much changed by spin–orbit coupling and by correlation, which are left out, so the figures for any edge that is made of them are only a rough guide.", "Coordinates of k are in the reciprocal axes of the conventional cell.", "The remaining notes are on the crystal's structure and ground state.", "With spin–orbit coupling a gap in r²SCAN+rVV10 is usually too narrow, so it needn't be nearer the real one than the gap without."], "caution": "Some of these results are doubtful; see the notes after them.", "structure": {"cell": {"a": 7.181, "b": 12.377, "c": 8.102, "beta": 106.22}, "sites": [["Cs", "2a", 0, 0, 0], ["Cs", "4g", 0, 0.3168, 0], ["Na", "4h", 0, 0.1642, 0.5], ["Np", "2d", 0, 0.5, 0.5], ["S", "4i", 0.2792, 0, 0.6931], ["S", "8j", 0.2053, 0.3556, 0.6786]], "relaxed_in": "r²SCAN+rVV10", "starting_structure": "a calculated one from the Alexandria database"}, "values": {"electron_mass_mₑ": "over 50", "electron_masses_by_direction_mₑ": {"at 6° from the normal to the bc plane": "over 50", "along b": "over 50", "at 6° from c": "over 50"}, "electron_density_of_states_mass_mₑ": 33, "effective_density_of_conduction_states_at_300_K_per_cm3": 4.8e+21, "conduction_bottom_at": "zone-boundary point k = (0, 1, 0.5)", "distance_to_the_next_conduction_band_eV": 0.35, "hole_mass_mₑ": 1.9, "hole_masses_by_direction_mₑ": {"at 2° from [101]": 1.2, "along b": 1.7, "at 5° from [10−1]": 6.3}, "hole_density_of_states_mass_mₑ": 2.8, "effective_density_of_valence_states_at_300_K_per_cm3": 1.2e+20, "valence_top_at": "zone-boundary point k = (0, 1, 0.5)", "distance_to_the_next_valence_band_eV": 0.03}, "ground_state": {"method": "r²SCAN+rVV10", "program": "dft", "energy_above_hull_meV_per_atom": 160, "magnetic_order": "none"}, "notes_on_the_results": {"notes": ["Electrons, whose edge lies at the zone-boundary point k = (0, 1, 0.5): 1500 mₑ at 6° from the normal to the bc plane, 1600 along b and 5000 at 6° from c, with a harmonic mean of 2000. Their density-of-states mass, with all bands and valleys, is 33.0 mₑ. At the edge's own wavevector, the next band lies 0.41 eV higher. Among the states within 0.1 eV of the edge, that vertical distance falls to about 0.35 eV.", "The gap of these bands, 0.50 eV, is well under HSE06's with spin–orbit coupling, 1.41, so their edges may be other states than the real ones, or have other shapes.", "The remaining notes are on the crystal's structure and ground state.", "At its size, the gap in r²SCAN+rVV10 is typically 20 to 40% too narrow, by our tests, and can be under half the real one."], "on_the_method": {"known_error": "We have no test on bands as narrow as its electrons', whose masses depend strongly on the functional, and whose real carriers often hop as small polarons."}}, "run_times": {"this_property": ["r²SCAN+rVV10 single point with band energies, 5 runs (12 atoms, 81 k-points): from 25 s (bands at 55 k-points) to 48 s (bands at 320 k-points) on 16 vCPUs (Intel Xeon), summing to 3.0 min.", "BoltzTraP2, band interpolation and Boltzmann transport (12 atoms, 6 bands, 575 irreducible k-points): 11 s on 4 vCPUs (AMD EPYC).", "Together these used 49 vCPU-minutes."]}}